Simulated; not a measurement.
{"formula": "Ra(H2S)(SH)2", "space_group": "Pmc2_1", "property": "electric field gradients and quadrupole couplings", "method": {"name": "r²SCAN+rVV10", "program": "dft", "known_error": "In our tests on 74 crystals, 83 quadrupole couplings of various elements lay typically 10% from the measured ones, and within 25% four times in five, though small ones can be far off."}, "notes": ["The gradients are for atoms at rest. Vzz is the tensor's principal value of largest size. A coupling is the size of eQVzz/h, for the isotope's tabulated quadrupole moment Q (Stone, IAEA, INDC(NDS)-0833, 2021). A site's number counts its element's sites in the structure's order.", "We haven't compared a gradient at Ra with measurement, so the known error doesn't cover it.", "Our tests had no ²H.", "The values leave out spin–orbit coupling.", "The remaining notes are on the crystal's structure and ground state.", "Nearly all the compounds of Ra from which the hull is built are copies of like elements' compounds, so a missing competing phase is likelier than usual.", "The gap in r²SCAN+rVV10 is typically 20 to 30% too narrow, by our tests."], "caution": "Some of these results are doubtful; see the notes after them.", "structure": {"cell": {"a": 4.685, "b": 8.232, "c": 8.234}, "sites": [["Ra", "2a", 0, 0.1479, 0], ["H", "2b", 0.5, 0.182, 0.3544], ["H", "2b", 0.5, 0.4709, 0.8356], ["H", "4c", 0.2118, 0.3669, 0.5645], ["S", "2a", 0, 0.2568, 0.6032], ["S", "2b", 0.5, 0.04, 0.273], ["S", "2b", 0.5, 0.4295, 0.9938]], "relaxed_in": "r²SCAN+rVV10", "starting_structure": "a guess, made by putting other elements into another crystal's structure, with its cell estimated from like compounds, by learned potentials and a fit to DFT's volumes"}, "values": {"sites": {"Ra": {"Vzz_1e21_V_per_m2": 15.4, "asymmetry": 0.81}, "H1": {"Vzz_1e21_V_per_m2": 2.25, "asymmetry": 0.0, "isotope": "2H", "quadrupole_coupling_size_MHz": 0.156, "highest_NQR_line_MHz": 0.117}, "H2": {"Vzz_1e21_V_per_m2": 2.24, "asymmetry": 0.01, "isotope": "2H", "quadrupole_coupling_size_MHz": 0.155, "highest_NQR_line_MHz": 0.116}, "H3": {"Vzz_1e21_V_per_m2": 1.53, "asymmetry": 0.13, "isotope": "2H", "quadrupole_coupling_size_MHz": 0.105, "highest_NQR_line_MHz": 0.083}, "S1": {"Vzz_1e21_V_per_m2": -16.8, "asymmetry": 0.65, "Vzz_axis": "at 89° to the line to its nearest atom, an H", "isotope": "33S", "quadrupole_coupling_size_MHz": 28.1, "highest_NQR_line_MHz": 15.0}, "S2": {"Vzz_1e21_V_per_m2": 17.6, "asymmetry": 0.05, "Vzz_axis": "towards a neighbouring H", "isotope": "33S", "quadrupole_coupling_size_MHz": 29.5, "highest_NQR_line_MHz": 14.8}, "S3": {"Vzz_1e21_V_per_m2": 17.1, "asymmetry": 0.12, "Vzz_axis": "towards a neighbouring H", "isotope": "33S", "quadrupole_coupling_size_MHz": 28.6, "highest_NQR_line_MHz": 14.3}}}, "ground_state": {"method": "r²SCAN+rVV10", "program": "dft", "energy_above_hull_meV_per_atom": 0, "magnetic_order": "none"}, "notes_on_the_results": {"notes": ["By Löwdin's projections, S1's p orbital along the axis of Vzz holds 1.86 electrons, and the two across it 1.32 each on average; S2's p orbital along the axis of Vzz holds 1.21 electrons, and the two across it 1.74 each on average; S3's p orbital along the axis of Vzz holds 1.22 electrons, and the two across it 1.75 each on average. These counts move charge from anions to cations, so they compare only between sites with like neighbours, and to about 0.03 electron. In our tests such counts followed large changes of a gradient, but not always those of about 10%.", "Where the asymmetry is near 1, Vzz's sign and axis say little.", "The remaining notes are on the crystal's structure and ground state.", "Started from a learned potential's guess instead, DFT relaxes the crystal into another form, with space group Pmc2_1 and 19.07 Å³ per atom, which is 4 meV per atom lower."]}, "run_times": {"this_property": ["r²SCAN+rVV10 single point with electric field gradients (16 atoms, 128 k-points): 17 s on 16 vCPUs (Intel Xeon).", "r²SCAN+rVV10 single point (16 atoms, 128 k-points): 19 s on 16 vCPUs (Intel Xeon).", "Together these used 9.6 vCPU-minutes."]}}